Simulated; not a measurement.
{"material": "amorphous Al₃₄Ge₃₁Si₃₀Sr₅ oxide", "nominal_atomic_percent": {"Al": 12.23, "Ge": 11.15, "O": 64.03, "Si": 10.79, "Sr": 1.8}, "how_its_cells_were_made": "The learned potential PET-MAD-S 1.6 cooled 6 melts of about 99 atoms (starting temperature 4000 to 4400 K) at 87 to 96 K/ps, with its pressure corrected to DFT's, to 45% of their starting temperature, and then to 300 K in a few ps. VASP, in r²SCAN+rVV10 without spin, then relaxed each glass's atoms and volume at 0 K. Springs kept the hot anions from pairing. So fast a quench leaves more disorder than a real glass has, and the composition may really crystallise or unmix.", "cell": "Number 2 of 6. One cell's values scatter about the glass's.", "atoms_in_the_cell": {"Al": 12, "Ge": 11, "O": 64, "Si": 11, "Sr": 2}, "structure": {"method": "A learned potential's quench, last relaxed in r²SCAN+rVV10 by our DFT code.", "cubic_cell_side_angstrom": 11.279, "positions_angstrom": {"Al": [[9.2, 3.91, 9.6], [2.95, 2.75, 4.39], [9.08, 6.5, 7.81], [11.08, 2.62, 5.35], [5.71, 8.37, 8.79], [4.92, 9.17, 5.8], [2.8, 9.52, 2.26], [8.89, 8.7, 5.46], [6.5, 6.94, 6.1], [0.15, 3.43, 0.41], [6.76, 5.32, 9.89], [1.69, 9.0, 6.4]], "Ge": [[4.38, 5.42, 8.76], [2.74, 3.51, 10.57], [5.28, 1.07, 5.65], [10.13, 8.12, 10.62], [9.12, 0.26, 6.86], [10.65, 9.1, 7.84], [1.66, 9.18, 10.44], [7.66, 9.91, 10.59], [1.98, 0.23, 4.63], [1.22, 6.02, 10.38], [6.94, 1.19, 3.0]], "O": [[5.56, 6.69, 9.39], [2.35, 9.85, 0.58], [1.33, 2.42, 10.67], [6.24, 7.95, 4.69], [11.21, 9.48, 10.42], [8.15, 7.31, 6.55], [6.84, 10.73, 2.98], [3.74, 6.33, 4.62], [6.31, 10.26, 0.37], [3.76, 0.51, 7.94], [10.46, 8.66, 6.19], [10.13, 10.75, 8.16], [8.79, 8.85, 0.17], [7.86, 1.13, 7.72], [4.59, 9.6, 9.34], [7.26, 9.0, 9.2], [3.49, 2.95, 2.79], [8.42, 10.35, 5.84], [9.74, 7.88, 8.84], [1.9, 10.77, 3.12], [3.62, 1.11, 4.9], [10.37, 1.31, 6.27], [3.37, 9.35, 7.03], [5.57, 8.08, 7.07], [5.69, 1.66, 1.79], [2.17, 7.52, 10.24], [9.97, 3.28, 4.23], [0.93, 5.18, 8.84], [6.45, 8.34, 2.1], [3.36, 2.7, 9.01], [4.06, 2.89, 0.31], [5.62, 10.73, 6.03], [3.78, 9.01, 4.51], [7.86, 2.85, 9.79], [1.37, 10.73, 6.03], [5.78, 5.39, 6.02], [8.6, 1.53, 2.73], [7.26, 6.11, 2.95], [3.57, 5.78, 7.29], [5.26, 2.26, 6.94], [1.49, 4.71, 0.32], [10.13, 4.2, 10.95], [8.4, 3.99, 2.13], [5.62, 4.23, 9.05], [10.82, 2.72, 1.84], [8.3, 5.44, 9.0], [4.43, 10.16, 2.03], [3.54, 3.88, 5.48], [1.02, 8.71, 8.01], [1.33, 1.94, 4.56], [10.34, 5.65, 7.08], [7.14, 5.44, 0.28], [1.65, 7.75, 5.24], [6.35, 1.84, 4.51], [5.76, 1.32, 9.39], [8.63, 8.22, 3.82], [0.7, 3.58, 6.55], [3.21, 5.18, 10.05], [2.22, 10.51, 9.35], [5.71, 4.25, 2.07], [10.35, 3.33, 8.41], [2.53, 7.85, 2.66], [10.99, 6.73, 11.11], [8.13, 0.27, 10.21]], "Si": [[7.43, 1.41, 9.26], [11.25, 4.49, 7.69], [4.17, 5.31, 5.8], [5.98, 9.85, 1.93], [4.6, 1.88, 8.36], [9.49, 2.93, 2.73], [3.5, 10.26, 8.36], [2.88, 7.66, 4.22], [7.2, 7.66, 3.36], [7.17, 4.96, 1.82], [4.73, 3.02, 1.8]], "Sr": [[4.15, 0.27, 11.28], [0.8, 1.37, 8.34]]}}, "density": {"method": "The volume that VASP's r²SCAN+rVV10 gave after the learned potential's quench.", "known_error": "It was 4% from the measured density (root mean square) in 45 oxide glasses and dense films.", "g_per_cm3": 3.04}, "thermal_conductivity": {"method": "Calculated by the harmonic theory of Allen and Feldman, in r²SCAN+rVV10 without spin, by our plane-wave PAW DFT code. That relaxed the cell's atoms again at its volume, to 0.003 eV/Å, and found its force constants by perturbation theory, at 500 eV and Γ. They were interpolated to 4×4×4 wavevectors, with the long-ranged forces of the Born charges. A mode's diffusivity sums its couplings to the others by the heat flux, and we gave that sum's delta function a Gaussian's standard deviation of 1.4 meV, which is four spacings of the lower half of the modes. The modes have Bose–Einstein statistics, and the structure is frozen at every temperature. Anharmonicity, the long free paths of sound waves, any electrons' heat and a film's interfaces are left out.", "known_error": "It usually reads low, and it failed its check on films. For about 55 bulk oxide glasses at room temperature, it gave a median 0.8 of the measured value, and 0.65 to 1.1 for eight in ten. About a quarter of those were measured as diffusivities, which we multiplied by our own heat capacities. For 19 oxide and nitride films the median was 0.8 too, but that range was 0.5 to 1.6, and it predicted the changes between one laboratory's films no better than assuming none. In–Zn and In–Ga–Zn oxides read 0.45 to 0.75, and no oxide of Hf or Zr could be checked. Other temperatures are nearly unchecked, and the cold values can be much lower still, as Si₃N₄'s was at 100 K.", "at_300_k_w_per_m_k": 0.705, "along_x_y_and_z_at_300_k_w_per_m_k": [0.711, 0.706, 0.698], "by_temperature_w_per_m_k": {"100 K": 0.374, "150 K": 0.507, "200 K": 0.596, "250 K": 0.659, "300 K": 0.705, "400 K": 0.766, "500 K": 0.803, "600 K": 0.827}}, "dielectric_response": {"method": "Perturbation theory in r²SCAN+rVV10 by our DFT code, on a shifted 2×2×2 mesh, with the ions' part from the harmonic modes at Γ. One soft mode can dominate that part in a cell.", "known_error": "These weren't themselves checked against measurements. In 356 oxide cells both constants were a median 2% above those of a method in VASP, whose static constant erred by about 25% against measured oxides. That one was 1.6 to 1.8 times too high for five of nine films with much La or Zr, and only 0.4 to 0.6 of the four highest measured constants, those of Nb₂O₅, SrTa₂O₆, LaLuO₃ and a bismuth borate.", "electronic_dielectric_constant": 2.48, "static_dielectric_constant": 6.07, "mean_born_charges_e": {"Al": 2.65, "Ge": 3.18, "O": -1.67, "Si": 3.19, "Sr": 2.43}}, "run_times": ["r²SCAN+rVV10 relaxation, perturbation theory with a field and Allen–Feldman sums in our DFT code (100 atoms): 495 s on 16 vCPUs (AMD EPYC)."]}